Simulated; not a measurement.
{"title": "The residual resistivity of TiN (rock salt) with Al on sites of Ti, 5.8 for each 100 of all its sites, which is 12% of its Ti sites", "composition, at.%": {"Ti": 44.2, "N": 50.0, "Al": 5.8}, "the perfect crystal": "TiN (rock salt), Fm-3m (225)", "series": ["The residual resistivity of TiN (rock salt) with Al on sites of Ti", "The residual resistivity of TiN (rock salt) with defects, about 6 for each 100 of all the crystal's sites", "The residual resistivity of nitrides with Al on sites of the other element, about 6 for each 100 of all the crystal's sites"], "method": "The Kubo–Greenwood formula, summed by our own script on the levels and velocities of plane-wave PAW DFT in VASP 6.6.1, in r²SCAN, PBEsol and LDA, all on structures that PBEsol relaxed at 520 eV on 2×2×2 k-points. Each method has one self-consistent run on each cell, on 8 other inequivalent k-points, at 400 eV, with a Gaussian smearing of 0.1 eV and the PBE PAW datasets N, Al and Ti_pv. The runs have no spin, and no moments were tried. A periodic cell conducts perfectly by itself, so each one's conductivity, as a mean over directions, was summed with an added scattering rate η of 0.1 to 0.5 eV (a Lorentzian's half width), and fitted to 1/(ρ + aη) + cη. The result is the cells' mean ρ, and the extrapolation is our own. The atoms are at rest, so it leaves out phonons, as well as grain boundaries, surfaces, spin–orbit coupling and localisation beyond the cell.", "structures found by": "Three supercells of different shapes each had 104 Ti and 104 N sites. In each, 12 random Ti atoms were replaced by Al. Each cell was shaken and relaxed on the learned potential PET-MAD, and PBEsol then relaxed its atoms and its cell. The disorder is frozen in, and wasn't annealed. We didn't calculate whether the crystal would hold so much, or would hold it in this form, so a real film may instead have other defects, clusters or a second phase.", "our tests": "We compared about 680 of our results with about 3 defects for each 100 sites, in PBEsol, with the dilute limit by another method and program, which they needn't match exactly. In hosts with ample carriers, about 530 defects with no spin gave a median of 0.99 times that limit, with four fifths between 0.78 and 1.22 times, and all between 0.3 and 2.5. Another 70 weak scatterers, whose limit is under 5 µΩ·cm, gave 0.8 to 2.3 times, and 34 that were run with spin 0.2 to 1.9. In semimetals and other hosts with few carriers, 46 gave 0.1 to 3.3 times. That leaves out the cases that we call unresolved and ten whose guests lay in another place, and no larger amount was compared. The functionals share these errors, so their spread is no bound on them.", "lab check": "This method narrowly passed its lab check on crystals. r²SCAN (or PBEsol, for three with moments) was off by a factor of 1.32 on average, where our limit for passing is 1.35, against the measured residual resistivities of 21 crystals with 2 to 26% of vacancies or solutes. It gave 0.6 to 1.3 times the measured value, but 3.5 times for one nitride whose perfect crystal is unstable. It put in the right order all ten pairs that differ only in amount, and whose measured values differ by over 20%. None had interstitials or exchanged atoms, and none was of NiAl, TiN, Ru, Mo, Rh or Ir.", "results": {"r²SCAN": {"the residual resistivity, in µΩ·cm": 26.8, "the same from each cell alone, µΩ·cm": [29.6, 24.7, 26.1], "the same from η of 0.2 to 0.6 eV, µΩ·cm": 29.3, "the same for the perfect crystal, which should give zero, µΩ·cm": 0.2, "states at the Fermi level, per eV and atom": 0.36, "the perfect crystal's states there": 0.41}, "PBEsol": {"the residual resistivity, in µΩ·cm": 26.4, "the same from each cell alone, µΩ·cm": [28.7, 24.7, 25.7], "the same from η of 0.2 to 0.6 eV, µΩ·cm": 28.8, "the same for the perfect crystal, which should give zero, µΩ·cm": 0.2, "states at the Fermi level, per eV and atom": 0.37, "the perfect crystal's states there": 0.42}, "LDA": {"the residual resistivity, in µΩ·cm": 26.5, "the same from each cell alone, µΩ·cm": [28.6, 24.9, 26.0], "the same from η of 0.2 to 0.6 eV, µΩ·cm": 29.0, "the same for the perfect crystal, which should give zero, µΩ·cm": 0.2, "states at the Fermi level, per eV and atom": 0.37, "the perfect crystal's states there": 0.42}}, "the methods' range, as % of their mean": 2, "the resistivity over the number of defects for each 100 of all the sites, µΩ·cm": {"r²SCAN": 4.6, "PBEsol": 4.6, "LDA": 4.6}, "each element's rough share of the states at the Fermi level within the atoms' spheres, in r²SCAN, %": {"Ti": 89, "N": 11, "Al": 0}, "the relaxed cells, in PBEsol": {"density, g/cm³": 5.34, "the perfect crystal's density, g/cm³": 5.51, "swelling over the perfect crystal with as many sites, % by volume (unsure by 0.5 points or more)": -1.0, "the largest principal strain of any cell against the perfect crystal, at equal volumes, % (unsure by up to 2 points)": 0.2, "rms move of the atoms from their sites, Å": 0.04, "shortest and typical distance from an atom of the first element to the nearest of the second, Å": {"Al–Al": [2.89, 2.92], "Al–Ti": [2.95, 2.97], "Al–N": [2.0, 2.02], "Ti–Ti": [2.9, 2.93], "Ti–N": [2.04, 2.08], "N–N": [2.78, 2.91]}}, "the first cell": {"vectors, Å": [[6.297, -8.397, 6.294], [-10.489, -6.29, 0.004], [4.203, -6.295, -10.493]], "atoms, Å": [["N", -2.09, -16.78, -4.19], ["N", -2.09, -8.38, -8.46], ["N", 6.38, -14.69, -2.1], ["N", 8.4, -12.67, -2.1], ["N", 0.01, -16.78, -2.1], ["N", 2.11, -10.49, -6.3], ["N", 4.2, -8.4, -6.29], ["N", -4.19, -12.59, -6.3], ["N", 0.01, -14.69, -4.2], ["N", 2.11, -12.59, -4.19], ["N", 4.21, -10.49, -4.19], ["N", -4.19, -14.7, -4.2], ["N", 2.1, -14.68, -2.1], ["N", 4.2, -12.6, -2.1], ["N", 6.3, -10.49, -2.1], ["N", -2.09, -14.61, -2.09], ["N", -4.18, -8.38, -6.19], ["N", 4.2, -14.7, 0.0], ["N", 6.29, -12.59, 0.01], ["N", -2.09, -16.78, 0.0], ["N", -2.09, -10.49, -6.29], ["N", -0.01, -8.39, -6.21], ["N", 2.1, -6.29, -6.36], ["N", -6.29, -10.48, -6.29], ["N", -2.1, -12.58, -4.11], ["N", -0.01, -10.42, -4.19], ["N", 2.02, -8.39, -4.19], ["N", 4.19, -6.3, -4.19], ["N", -4.19, -10.42, -4.19], ["N", -0.06, -12.58, -2.1], ["N", 2.1, -10.49, -2.09], ["N", 4.2, -8.39, -2.1], ["N", -4.13, -12.58, -2.1], ["N", 0.01, -14.69, 0.01], ["N", 2.11, -12.58, 0.09], ["N", 4.21, -10.49, 0.0], ["N", -4.19, -14.69, 0.01], ["N", -4.19, -6.28, -4.19], ["N", 4.13, -12.59, 2.11], ["N", 6.3, -10.49, 2.1], ["N", -2.09, -14.68, 2.1], ["N", -2.11, -8.39, -4.12], ["N", 0.0, -6.36, -4.2], ["N", 2.1, -4.2, -4.2], ["N", -6.22, -8.38, -4.13], ["N", -2.1, -10.5, -2.04], ["N", -0.06, -8.4, -2.16], ["N", 2.1, -6.3, -2.09], ["N", -6.29, -10.42, -2.09], ["N", -2.1, -12.52, -0.06], ["N", -0.06, -10.49, -0.01], ["N", 2.1, -8.4, 0.09], ["N", 4.2, -6.29, -0.01], ["N", -4.13, -10.49, 0.0], ["N", 0.08, -12.58, 2.1], ["N", 2.1, -10.5, 2.1], ["N", 4.14, -8.4, 2.16], ["N", -4.19, -12.59, 2.1], ["N", -6.28, -6.36, -2.09], ["N", 2.11, -12.59, 4.11], ["N", 4.2, -10.42, 4.21], ["N", 6.22, -8.4, 4.19], ["N", -4.19, -8.39, -2.16], ["N", -2.1, -6.37, -2.09], ["N", 0.01, -4.2, -2.1], ["N", -8.32, -8.39, -2.1], ["N", -2.09, -8.46, -0.08], ["N", 0.0, -6.3, 0.0], ["N", 2.09, -4.2, 0.08], ["N", -6.28, -8.39, -0.08], ["N", -2.08, -10.49, 2.01], ["N", 0.09, -8.4, 2.1], ["N", 2.1, -6.29, 2.1], ["N", -6.36, -10.49, 2.1], ["N", -2.09, -12.59, 4.19], ["N", 0.0, -10.49, 4.27], ["N", 2.17, -8.4, 4.13], ["N", 4.21, -6.37, 4.2], ["N", 0.02, -16.79, -6.3], ["N", -6.29, -4.13, 0.0], ["N", 6.23, -16.79, -4.2], ["N", 8.4, -14.7, -4.2], ["N", 0.02, -18.87, -4.19], ["N", -4.2, -6.29, 0.0], ["N", -2.1, -4.19, 0.0], ["N", 0.01, -2.1, -0.01], ["N", -8.39, -6.29, 0.01], ["N", -4.2, -8.39, 2.09], ["N", -2.09, -6.3, 2.09], ["N", 0.07, -4.2, 2.1], ["N", -4.18, -14.75, -8.4], ["N", 2.11, -14.69, -6.3], ["N", 4.2, -12.6, -6.29], ["N", 6.3, -10.5, -6.38], ["N", -2.09, -14.68, -6.29], ["N", 2.17, -16.79, -4.2], ["N", 4.21, -14.76, -4.2], ["N", 6.3, -12.59, -4.2], ["N", -2.09, -12.59, -8.4], ["N", 0.01, -10.49, -8.39], ["N", 2.1, -8.32, -8.4], ["N", 4.13, -6.3, -8.4], ["N", -4.19, -10.49, -8.39], ["N", 0.01, -12.59, -6.29], ["Al", 4.2, -16.79, -4.2], ["Al", 2.11, -6.29, -8.41], ["Al", -0.03, -8.39, -4.17], ["Al", -2.09, -12.56, -2.08], ["Al", 2.11, -12.59, 2.1], ["Al", -4.18, -8.37, -4.16], ["Al", -2.11, -8.42, -2.11], ["Al", -2.09, -10.49, -0.03], ["Al", 2.13, -8.39, 2.12], ["Al", 4.19, -8.39, 4.19], ["Al", -6.26, -8.39, -2.12], ["Al", 2.09, -4.21, 2.09], ["Ti", 6.29, -12.58, -6.27], ["Ti", 2.11, -18.9, -4.21], ["Ti", 6.29, -14.68, -4.19], ["Ti", 8.39, -12.57, -4.2], ["Ti", 0.02, -12.59, -8.4], ["Ti", 2.11, -10.5, -8.41], ["Ti", 4.2, -8.39, -8.4], ["Ti", -2.08, -16.79, -6.28], ["Ti", 0.01, -14.69, -6.31], ["Ti", 2.11, -12.59, -6.3], ["Ti", 4.2, -10.5, -6.28], ["Ti", 0.0, -16.78, -4.19], ["Ti", 2.11, -14.68, -4.19], ["Ti", 4.21, -12.58, -4.2], ["Ti", 6.31, -10.51, -4.2], ["Ti", 0.02, -18.88, -2.09], ["Ti", 2.1, -16.79, -2.08], ["Ti", 4.2, -14.69, -2.07], ["Ti", 6.3, -12.59, -2.11], ["Ti", -4.19, -12.58, -8.39], ["Ti", -2.1, -10.49, -8.37], ["Ti", 0.01, -8.39, -8.4], ["Ti", -4.19, -14.68, -6.29], ["Ti", -2.1, -12.58, -6.3], ["Ti", 0.0, -10.49, -6.29], ["Ti", 2.1, -8.4, -6.3], ["Ti", 4.21, -6.3, -6.29], ["Ti", -2.09, -14.69, -4.2], ["Ti", 0.01, -12.59, -4.2], ["Ti", 2.1, -10.5, -4.19], ["Ti", 4.2, -8.38, -4.2], ["Ti", -2.08, -16.78, -2.1], ["Ti", 0.01, -14.69, -2.09], ["Ti", 2.1, -12.59, -2.09], ["Ti", 4.19, -10.5, -2.09], ["Ti", 0.01, -16.78, -0.01], ["Ti", 2.11, -14.69, -0.02], ["Ti", 4.21, -12.6, -0.01], ["Ti", 6.31, -10.49, 0.01], ["Ti", -4.18, -10.49, -6.29], ["Ti", -2.09, -8.4, -6.31], ["Ti", 0.0, -6.29, -6.29], ["Ti", 2.09, -4.18, -6.29], ["Ti", -4.2, -12.59, -4.21], ["Ti", -2.1, -10.52, -4.23], ["Ti", 2.11, -6.29, -4.19], ["Ti", -4.2, -14.68, -2.09], ["Ti", 0.05, -10.5, -2.09], ["Ti", 2.12, -8.39, -2.09], ["Ti", 4.19, -6.3, -2.09], ["Ti", -2.09, -14.71, 0.01], ["Ti", 0.02, -12.59, 0.01], ["Ti", 2.09, -10.48, -0.01], ["Ti", 4.2, -8.38, -0.01], ["Ti", -2.11, -16.79, 2.09], ["Ti", -0.02, -14.66, 2.09], ["Ti", 4.22, -10.52, 2.09], ["Ti", -6.29, -10.52, -4.2], ["Ti", -2.08, -6.26, -4.21], ["Ti", 0.01, -4.19, -4.19], ["Ti", -4.23, -10.53, -2.1], ["Ti", 0.0, -6.27, -2.09], ["Ti", 2.1, -4.21, -2.1], ["Ti", -4.21, -12.59, 0.02], ["Ti", 0.01, -8.39, 0.02], ["Ti", 2.11, -6.31, -0.02], ["Ti", -4.16, -14.69, 2.1], ["Ti", -2.1, -12.59, 2.11], ["Ti", 0.0, -10.49, 2.09], ["Ti", 4.22, -6.28, 2.08], ["Ti", -2.09, -14.68, 4.2], ["Ti", -0.01, -12.59, 4.19], ["Ti", 2.1, -10.52, 4.21], ["Ti", -4.19, -6.25, -2.07], ["Ti", -2.08, -4.2, -2.07], ["Ti", 0.0, -2.11, -2.1], ["Ti", -6.28, -10.5, 0.0], ["Ti", -4.2, -8.38, 0.02], ["Ti", -2.1, -6.27, 0.0], ["Ti", -0.02, -4.2, -0.02], ["Ti", -4.18, -10.49, 2.09], ["Ti", -2.09, -8.39, 2.11], ["Ti", -0.02, -6.31, 2.09], ["Ti", -4.18, -12.58, 4.19], ["Ti", -2.09, -10.5, 4.19], ["Ti", -0.01, -8.39, 4.18], ["Ti", -8.38, -8.37, 0.0], ["Ti", -6.3, -6.3, 0.0], ["Ti", -4.18, -4.21, 0.0], ["Ti", -2.1, -2.12, 0.0], ["Ti", -10.47, -6.29, 0.0], ["Ti", -6.29, -8.4, 2.1]]}, "run_times": ["relaxations with the learned potential PET-MAD, and not DFT, 4 runs (208 atoms): 31 to 34 s each on 4 vCPUs (AMD EPYC).", "PBEsol relaxation, in VASP, 4 runs (208 atoms): 1,105 to 1,456 s each on 32 vCPUs (AMD EPYC).", "r²SCAN single point with optical matrix elements, in VASP, 6 runs (208 atoms): 2,061 to 3,265 s each on 32 vCPUs (AMD EPYC, Intel Xeon).", "PBEsol single point with optical matrix elements, in VASP, 6 runs (208 atoms): 1,617 to 2,740 s each on 32 vCPUs (AMD EPYC, Intel Xeon).", "LDA single point with optical matrix elements, in VASP, 6 runs (208 atoms): 1,305 to 3,098 s each on 32 vCPUs (AMD EPYC)."]}